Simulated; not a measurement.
{"formula": "Ca2ScTaO6", "space_group": "P2_1/m", "property": "lattice thermal conductivity", "of": {"temperature_K": 300}, "method": {"name": "the phonons' Boltzmann equation with three-phonon, four-phonon and isotope scattering, and wave-like tunnelling between branches, on forces from r²SCAN", "program": "The DFT code, phono3py 4.13 and FourPhonon 1.3, with our own scripts for the force constants", "known_error": "In our test of r²SCAN near 300 K on 44 crystals that are bonded in three dimensions, it lay typically 13% above single crystals' measured values and 50% above polycrystals', and one in ten was off by a factor of 2."}, "notes": ["The crystal is taken as perfectly ordered, and any mixing of its elements on one kind of site, as in a solid solution, would usually lower the conductivity, and greatly if their masses differ widely.", "The conductivity is a mean over directions, for the perfect lattice as it is at 0 K, whether or not that survives to this temperature.", "The force constants were fitted to the forces in 70 randomly displaced supercells, with Born charges found by perturbation theory with r²SCAN.", "The strongest bonds set the cubic forces' share, which says little of a loosely held atom.", "The carriers' medians are weighted by the heat that each mode carries, and that of the free path needn't be the product of the other two. These medians follow whichever modes still carry the heat, so more scattering can raise them.", "Branches are counted from the lowest at each wavevector.", "The phonons' mesh has 315 wavevectors, and a listed mode's share of the heat is that of all its equivalent wavevectors together. The modes nearest Γ also stand for the longer waves that the mesh misses, so their shares, and those of the lowest frequencies, depend on the mesh.", "Tunnelling between branches is in the conductivity, and is left out of the shares of the heat and of the medians.", "An element's sites are numbered in the order in which the structure lists them.", "Wavevectors q are in the reciprocal axes of the conventional cell.", "The values leave out spin–orbit coupling.", "The remaining notes are on the crystal's structure and ground state.", "In a wide-gap oxide of Ti, V, Nb, Ta, Mo or W, the gap in r²SCAN is typically 0 to 15% below the measured edge of absorption, by our tests."], "caution": "The crystal's structure or ground state is in some doubt; see the notes after the results.", "values": {"conductivity_W_per_m_K": 4.2, "conductivity_by_axis_W_per_m_K": {"a": 3.9, "b": 4.9, "c": 3.7}, "isotopically_pure_conductivity_W_per_m_K": 4.2, "conductivity_in_100_nm_grains_W_per_m_K": 3.3, "conductivity_by_axis_within_one_100_nm_grain_W_per_m_K": {"a": 2.9, "b": 4.0, "c": 2.9}, "frequency_below_which_heat_is_carried_in_100_nm_grains_cm-1": {"50%": 88, "90%": 331}, "percent_of_heat_by_the_lowest_three_branches_in_100_nm_grains": 59, "lattice_thermal_diffusivity_mm2_per_s": 1.6, "isochoric_heat_capacity_MJ_per_m3_K": 2.67, "heat_carriers": {"median_free_path_nm": 19, "median_speed_km_per_s": 3.2, "median_lifetime_ps": 5.9, "percent_of_heat_capacity_that_carries_half_the_heat": 0.72}, "frequency_below_which_heat_is_carried_cm-1": {"50%": 75, "90%": 281}, "percent_of_heat_by_frequency_cm-1": {"0 to 50": 27, "50 to 100": 41, "100 to 150": 10, "150 to 200": 6, "200 to 250": 3, "250 to 300": 3, "300 to 350": 2, "350 to 400": 3, "over 400": 4}, "percent_of_heat_by_branch": {"1": 24, "2": 22, "3": 23, "4": 3, "5": 2, "6": 1, "7 to 60": 24}, "modes_that_carry_the_most_heat": [{"branch": 3, "at": "q = (1/9, 0, 0)", "equivalent_wavevectors": 2, "frequency_cm-1": 47, "speed_km_per_s": 6.8, "lifetime_ps": 24, "percent_of_heat": 4.8}, {"branch": 3, "at": "q = (0, 0, 1/7)", "equivalent_wavevectors": 2, "frequency_cm-1": 60, "speed_km_per_s": 6.8, "lifetime_ps": 14, "percent_of_heat": 3.8}, {"branch": 3, "at": "q = (0, 1/5, 0)", "equivalent_wavevectors": 2, "frequency_cm-1": 63, "speed_km_per_s": 7.0, "lifetime_ps": 9.5, "percent_of_heat": 2.8}, {"branch": 1, "at": "q = (1/9, 0, 0)", "equivalent_wavevectors": 2, "frequency_cm-1": 26, "speed_km_per_s": 3.7, "lifetime_ps": 43, "percent_of_heat": 2.5}, {"branch": 3, "at": "q = (0, 1/5, 1/7)", "equivalent_wavevectors": 4, "frequency_cm-1": 84, "speed_km_per_s": 6.0, "lifetime_ps": 6.5, "percent_of_heat": 2.3}, {"branch": 1, "at": "q = (0, 1/5, 0)", "equivalent_wavevectors": 2, "frequency_cm-1": 32, "speed_km_per_s": 3.6, "lifetime_ps": 27, "percent_of_heat": 2.2}, {"branch": 2, "at": "q = (0, 1/5, 0)", "equivalent_wavevectors": 2, "frequency_cm-1": 36, "speed_km_per_s": 4.1, "lifetime_ps": 21, "percent_of_heat": 2.1}, {"branch": 1, "at": "q = (1/9, 1/5, 0)", "equivalent_wavevectors": 4, "frequency_cm-1": 44, "speed_km_per_s": 3.7, "lifetime_ps": 16, "percent_of_heat": 2.1}], "heat_capacity_weighted_anharmonic_linewidth_percent_of_frequency": 2.3, "cubic_forces_at_classical_thermal_displacements_percent_of_harmonic": 15, "four_phonon_percent_of_heat_carrying_phonons_scattering": 11, "tunnelling_percent_of_conductivity": 14}, "structure": {"cell": {"a": 5.5, "b": 7.823, "c": 5.678, "beta": 90.21}, "sites": [["Ca", "2e", 0.0137, 0.25, 0.4396], ["Ca", "2e", 0.4945, 0.25, 0.9561], ["Sc", "2a", 0, 0, 0], ["Ta", "2d", 0.5, 0, 0.5], ["O", "2e", 0.5955, 0.25, 0.5306], ["O", "2e", 0.9008, 0.25, 0.0382], ["O", "4f", 0.2103, 0.0503, 0.6904], ["O", "4f", 0.3115, 0.0505, 0.2121]], "relaxed_in": "r²SCAN", "starting_structure": "a calculated one from the Open Quantum Materials Database"}, "ground_state": {"method": "r²SCAN", "program": "dft", "energy_above_hull_meV_per_atom": 23, "magnetic_order": "none"}, "notes_on_the_results": {"notes": ["The conductivity would be 12% higher without four-phonon scattering, and 1% lower in the relaxation-time approximation.", "Our own correction for the longest sound waves, which phono3py's mesh samples poorly, gives 14% of the conductivity.", "The grains' walls are taken to scatter every phonon. The conductivity in grains includes 0.60 W/(m K) of tunnelling, which was calculated again with the walls' scattering added to the modes' widths. The values by axis within one grain include tunnelling.", "Tunnelling isn't calculated again for the mean values without four-phonon scattering and with one isotope of each element, but is held at 0.60 W/(m K).", "By the fitted force constants, the lowest optical mode at Γ is 92 cm⁻¹, with 56% of its kinetic energy on Ta and 34% on O (16% on O4 and 12% on O3); and the lowest mode of the waves that double the cell, at q = (1/2, 0, 0), is 72 cm⁻¹, moving the atoms mostly along b, with 91% of its kinetic energy on Ta. A mode can be low because its atoms are heavy, so these shares needn't show which atom is held most loosely.", "A separate calculation of its harmonic spectrum, by frozen waves, found no imaginary mode at its own wavevectors.", "The remaining notes are on the crystal's structure and ground state.", "The crystal lies 23 meV per atom above another structure of this formula, one from the Materials Project in space group P2_1/c."]}, "run_times": {"this_property": ["Drawing of randomly displaced supercells: 3 s on 4 vCPUs (AMD EPYC).", "r²SCAN single point, 68 runs: from 9 s (100 atoms, 3 k-points) to 27 s (100 atoms, 6 k-points) on 16 vCPUs (AMD EPYC), summing to 15 min.", "r²SCAN single point, 6 runs (60 atoms, 6 k-points): 24 to 29 s each on 4 vCPUs (AMD EPYC), summing to 2.6 min.", "r²SCAN DFPT permittivity and Born charges with their ground state (20 atoms, 36 k-points, further k-points of its own for the field's response): 25 s on 16 vCPUs (AMD EPYC).", "phono3py and FourPhonon, phonon Boltzmann transport with three-phonon scattering and randomly sampled four-phonon processes, after a fit of force constants to given forces (20 atoms, 315 three-phonon q-points): 4.7 min on 16 vCPUs (AMD EPYC).", "Together these used 5.6 vCPU-hours."]}}